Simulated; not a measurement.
{"formula": "KTl2CaCl5", "space_group": "Cmc2_1", "property": "orbital make-up of the electronic states", "method": {"name": "r²SCAN+rVV10, with Löwdin's projections of the states", "program": "our DFT code", "known_error": "In our tests on 61 crystals, our DFT code and VASP agreed within 0.05 eV on a centre and 1 point on a share nine times in ten, but another choice of orbitals often changes a share by 10 to 60% of itself, and typically moves a centre by 0.1 eV, or by 0.3 for an early metal's d and 0.7 for a metal's p."}, "notes": ["Our DFT code projects the states on free atoms' orbitals, made orthogonal by Löwdin's method, and our own script averages over energy, so counts and shares are approximate.", "A shell's centre is the mean energy of the middle 80% of its filled states, over all its element's atoms, and its marks are the means around their 10% and 90% points. Its count includes its share of the bonds, so a formally empty shell has one too.", "Energies are from the valence-band top, and states are counted down to −17 eV. A shell may have gaps between its marks, so its centre is a mean and needn't be a level. Weight in a distant band can pull a mark far out, and the centre too.", "The shares of the highest filled and the lowest empty state are means over any states that are degenerate with them. Those within 0.3 eV can differ, since a flatter band nearby can outweigh that state.", "The rest of the states lies in shells that aren't named, such as most elements' outer s, or in no orbital, as between the atoms. Most metals' empty p shells aren't projected on, so their neighbours' counts and shares take in part of that weight.", "The empty d shell of Ca is projected on for the shares, and not for the counts.", "The d shell of Ca is wide enough to take in part of the neighbours' states, so its weight in the filled states can be too high.", "These states are calculated without spin–orbit coupling, which would split Tl 6p.", "The remaining notes are on the crystal's structure and ground state.", "Without spin–orbit coupling, the gap in r²SCAN+rVV10 of a halide of Tl or Pb is typically about 10% too narrow.", "With spin–orbit coupling a gap in r²SCAN+rVV10 is usually too narrow, so it needn't be nearer the real one than the gap without."], "caution": "The crystal's structure or ground state is in some doubt; see the notes after the results.", "structure": {"cell": {"a": 4.121, "b": 18.269, "c": 14.772}, "sites": [["K", "4a", 0, 0.044, 0], ["Tl", "4a", 0, 0.3591, 0.1604], ["Tl", "4a", 0, 0.4268, 0.7957], ["Ca", "4a", 0, 0.264, 0.4147], ["Cl", "4a", 0, 0.0142, 0.6847], ["Cl", "4a", 0, 0.1197, 0.4574], ["Cl", "4a", 0, 0.2094, 0.0342], ["Cl", "4a", 0, 0.2509, 0.7891], ["Cl", "4a", 0, 0.4082, 0.3689]], "relaxed_in": "r²SCAN+rVV10", "starting_structure": "a calculated one from the Alexandria database"}, "values": {"filled_shells": {"K 3p": {"electrons_per_atom": 6.0, "centre_eV": -12.08, "lower_mark_eV": -12.3, "upper_mark_eV": -11.9}, "Tl 6s": {"electrons_per_atom": 1.9, "centre_eV": -3.17, "lower_mark_eV": -4.5, "upper_mark_eV": -0.4}, "Tl 6p": {"electrons_per_atom": 0.7, "centre_eV": null, "lower_mark_eV": null, "upper_mark_eV": -1.4}, "Cl 3p": {"electrons_per_atom": 5.6, "centre_eV": -1.81, "lower_mark_eV": -2.9, "upper_mark_eV": -0.9}}, "shares_within_0.3_eV_of_the_valence_band_top_percent": {"Cl 3p": 65, "Tl 6s": 31, "Tl 6p": 2, "Ca 3d": 1, "the rest": 1}, "shares_within_0.3_eV_of_the_conduction_band_bottom_percent": {"Tl 6p": 81, "Cl 3p": 6, "Ca 3d": 1, "Tl 6s": 1, "the rest": 11}, "shares_of_the_highest_filled_state_percent": {"Cl 3p": 61, "Tl 6s": 35, "Tl 6p": 1, "Ca 3d": 1, "the rest": 1}, "shares_of_the_lowest_empty_state_percent": {"Tl 6p": 82, "Cl 3p": 5, "Ca 3d": 1, "the rest": 11}}, "ground_state": {"method": "r²SCAN+rVV10", "program": "our DFT code", "energy_above_hull_meV_per_atom": 70, "magnetic_order": "none"}, "notes_on_the_results": {"notes": ["Part of Tl 6p lies far down, among the s bands, which pull its lower mark down to −14.1 eV, and can pull its centre too, which comes out at −4.39 eV, so neither is given as a value.", "The highest energy at which K 3p holds most of the states is −11.89 eV, and the next band begins 2.05 eV above that.", "The remaining notes are on the crystal's structure and ground state.", "The crystal's relaxation moved far from the starting structure."]}, "run_times": {"this_property": ["Our DFT code, r²SCAN+rVV10 single point with density of states, 2 runs (18 atoms, 108 k-points, 784-point k-mesh for the density of states): 3.4 to 3.5 min each on 16 vCPUs (Intel Xeon).", "Of these, the runs added for the analysis of the shells (methods run: r²SCAN+rVV10) used 56 vCPU-minutes.", "Of these, the runs added for the analysis of the band edges (methods run: r²SCAN+rVV10) used 55 vCPU-minutes.", "A calculation may also rest on runs that weren't added for it."]}}